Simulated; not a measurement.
{"formula": "RbVO(P2O7)", "space_group": "P2_1/c", "property": "a calculation that gave no result", "of": {"calculation": "the study of a defect", "settings": {"put": "Yb", "on": "Rb", "light": true}}, "method": {"name": "the study of a defect, for the crystal as relaxed in r²SCAN", "program": "VASP 6.6.1"}, "notes": ["The remaining notes are on the crystal's structure and ground state.", "In our tests on thirteen oxides of pentavalent V, the gap in r²SCAN was from 13% narrower than the measured one to 30% wider, and more often wider."], "caution": "The crystal's structure or ground state is in some doubt; see the notes after the results.", "structure": {"cell": {"a": 4.694, "b": 9.078, "c": 16.617, "beta": 91.62}, "sites": [["Rb", "4e", 0.1487, 0.1654, 0.4187], ["V", "4e", 0.1033, 0.0851, 0.1656], ["P", "4e", 0.3515, 0.0879, 0.7416], ["P", "4e", 0.4077, 0.7043, 0.9002], ["O", "4e", 0.0356, 0.0229, 0.8981], ["O", "4e", 0.0958, -0.0185, 0.7415], ["O", "4e", 0.1615, 0.739, 0.3459], ["O", "4e", 0.2846, 0.253, 0.2554], ["O", "4e", 0.3501, 0.1825, 0.0922], ["O", "4e", 0.3201, 0.6427, 0.9781], ["O", "4e", 0.4141, 0.5335, 0.7003], ["O", "4e", 0.4647, 0.0686, 0.6516]], "relaxed_in": "r²SCAN", "starting_structure": "a measured one from the Crystallography Open Database"}, "ground_state": {"method": "r²SCAN", "program": "our DFT code", "energy_above_hull_meV_per_atom": 0, "magnetic_order": "none"}, "notes_on_the_results": {"notes": ["Its levels aren't settled, since at a charge of +1 and −1 a run didn't finish or didn't settle.", "The remaining notes are on the crystal's structure and ground state.", "Learned potentials relaxed some other structures of this formula and put them higher, and DFT didn't calculate them, so one may still be lower."]}, "run_times": {"this_calculation": ["Our DFT code, r²SCAN single point (48 atoms, 16 k-points): 8 s on 16 vCPUs (AMD EPYC).", "Our DFT code, HSE06 single point (48 atoms, 20 k-points): 4.3 min on 32 vCPUs (Intel Xeon).", "Our DFT code, r²SCAN single point with band energies (48 atoms, 30 k-points, bands at 4 k-points): 14 s on 16 vCPUs (AMD EPYC).", "Our DFT code, r²SCAN DFPT Γ-point phonons, permittivity and Born charges with their ground state (48 atoms, 30 k-points, further k-points of its own for the field's response): 4.4 min on 16 vCPUs (AMD EPYC)."]}}